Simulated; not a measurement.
{"formula": "La12Ni6Te", "space_group": "Im-3", "property": "optical response and colour of a metal", "method": {"name": "r²SCAN", "program": "dft", "known_error": "In our tests on 21 metals, its reflectance near 633 nm missed the measured one by 4 percentage points in the median, but by 19 to 28 in copper, TiN and AuAl₂, and in an earlier test by 38 in VN."}, "notes": ["The spectrum is that of independent particles, without local fields or spin–orbit coupling. The free electrons' damping isn't calculated, but taken as 0.1 eV. The transitions between bands are smeared by 0.1 eV, and their lifetimes, which would smooth peaks and dips, are left out.", "A reflectance is a flat surface's at normal incidence, and the colour is that of its mirror reflection in daylight. They and ε are means over polarisations. The film is free-standing and has that mean ε, and the sunlight is AM1.5G. The sphere is far smaller than the wavelength, and a value for a range is a mean over photon energy.", "r²SCAN misplaces the f levels of La, so the transitions from or to them are unreliable.", "The lowest plasmon is taken as the first energy at which ε₁ rises through zero with an ε₂ under 2, or under 5 if that zero is sharp. The strongest peak of energy loss can lie far higher. Over 8 eV ε₁ often grazes zero, so the plasmon can be many eV wide, and another zero could have counted. Its energy hasn't been tested against measurement."], "caution": "The crystal's structure or ground state is in some doubt; see the notes after the results.", "structure": {"cell": {"a": 10.282}, "sites": [["La", "24g", 0, 0.1839, 0.3154], ["Ni", "12e", 0.1241, 0, 0.5], ["Te", "2a", 0, 0, 0]], "relaxed_in": "r²SCAN", "starting_structure": "a calculated one from the Alexandria database"}, "values": {"unscreened_plasma_energy_of_free_electrons_eV": 1.66, "lowest_plasmon_eV": 10.46, "interband_onset_eV": null, "reflectance_percent": {"450 nm": 49, "550 nm": 54, "633 nm": 55, "650 nm": 55}, "permittivity_at_633_nm": {"ε1": -2.9, "ε2": 17}, "interband_ε2": {"0.5 eV": 82, "0.75 eV": 57, "1 eV": 41, "1.25 eV": 29, "1.5 eV": 24, "2 eV": 17, "3 eV": 12, "5 eV": 5.4}, "plasmonic_quality_−ε1/ε2_at_633_nm": 0.17, "colour_CIELAB": {"L*": 78, "a*": 1, "b*": 4, "C*": 4}, "sunlight_absorbed_by_an_opaque_piece_percent": 40, "daylight_through_a_10_nm_film_percent": 29, "absorption_of_a_small_sphere_in_water_um2_per_um3": {"400 to 700 nm": 19, "700 to 1350 nm": 5.5}, "mean_interband_ε2_from_800_to_2500_nm": 43}, "ground_state": {"method": "r²SCAN", "program": "dft", "energy_above_hull_meV_per_atom": 25, "magnetic_order": "none", "kind_of_order_is_decided_in_this_method": false}, "notes_on_the_results": {"notes": ["With the transitions between bands, the lowest plasmon lies at 10.46 eV, where the mean ε₁ rises through zero and ε₂, with the free electrons' part, is 0.85.", "The mean ε₂ of the transitions between bands is already over 1 at 0.3 eV, the lowest energy that is looked at, so no onset is given. A clear window, in which it stays under 1 just above the plasmon, is looked for only where the plasmon lies under 5 eV.", "The absorption of a small sphere of it in water has no strong, clear peak between 0.5 and 5 eV, but rises to 99 μm² per μm³ by 5 eV. The sphere's plasmon needs ε₁ near −3.5 and a small ε₂.", "The remaining notes are on the crystal's structure and ground state.", "The magnetic order is undecided, since the lowest states are too close to rank with confidence."]}, "run_times": {"this_property": ["r²SCAN single point with independent-particle optics (19 atoms, 5×5×5 k-mesh, 450 bands, k·p interpolation between the k-points): 7.0 min on 4 vCPUs (Intel Xeon)."]}}